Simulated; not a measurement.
{"formula": "TlGaSe2", "space_group": "C2/c", "property": "relaxed structure and ground state", "method": {"name": "optB86b-vdW", "program": "VASP 6.6.1", "in_general": "The crystal is relaxed with density functional theory in VASP, a plane-wave PAW code, using optB86b-vdW, a nonlocal van der Waals functional, with spin. DFT starts from a learned potential's guess (PET-MAD or PET-OMat) where that lies near the starting structure, and from the starting structure too where the guess goes far. A few collinear magnetic orders are tried wherever a moment survives, and the relaxation keeps the starting symmetry unless such an order lowers it. All this is at 0 K, for perfectly ordered crystals, without zero-point energy, spin–orbit coupling or a Hubbard U. VASP gives the energies, forces and stresses, and our own optimiser moves the atoms and the cell, with the stress corrected for the finite cutoff.", "caveats": ["Spin–orbit coupling, which is left out, may narrow this gap. In our tests on 202 insulators with thallium, pooled over methods from PBE and r²SCAN to hybrids and G₀W₀, it took 0.15 eV off the gap in the median, and up to 1.0."]}, "structure": {"cell": {"a": 10.811, "b": 10.823, "c": 15.722, "beta": 102.64}, "sites": [["Tl", "8f", 0.0603, 0.2191, 0.3937], ["Tl", "8f", 0.2127, 0.4533, 0.1198], ["Ga", "8f", 0.0963, 0.1725, 0.6623], ["Ga", "8f", 0.1517, 0.4197, 0.842], ["Se", "4e", 0, 0.4443, 0.25], ["Se", "4e", 0, 0.9694, 0.25], ["Se", "8f", 0.0609, 0.2914, 0.9385], ["Se", "8f", 0.1976, 0.0546, 0.5641], ["Se", "8f", 0.2362, 0.2053, 0.2453]], "relaxed_in": "optB86b-vdW", "starting_structure": "a measured one from the Crystallography Open Database", "before_relaxation": {"space_group": "C2/c", "cell": {"a": 10.779, "b": 10.776, "c": 15.663, "beta": 99.99}, "sites": [["Tl", "8f", 0.0353, 0.1891, 0.386], ["Tl", "8f", 0.2156, 0.4377, 0.1136], ["Ga", "8f", 0.1, 0.191, 0.662], ["Ga", "8f", 0.145, 0.438, 0.839], ["Se", "4e", 0, 0.426, 0.25], ["Se", "4e", 0, 0.946, 0.25], ["Se", "8f", 0.048, 0.312, 0.938], ["Se", "8f", 0.207, 0.062, 0.571], ["Se", "8f", 0.238, 0.19, 0.248]]}}, "values": {"volume_Å3_per_atom": 28.05, "density_g_per_cm3": 6.39, "formation_energy_eV_per_atom": -0.552, "band_gap_eV": 1.2, "least_direct_gap_eV": 1.2, "magnetic_order": "none"}, "measured": ["Measured at an unlisted temperature: a = 10.779 Å, b = 10.776 Å, c = 15.663 Å and β = 99.99° (Johnsen et al., Chemistry of Materials, 2011; COD 4000782). The relaxed volume is 0.2% larger. In the measured cell, the relaxed fractional coordinates put the farthest atom 0.42 Å from its measured place."], "notes_on_the_results": {"notes": ["Relaxed TlGaSe₂: space group C2/c, 32 atoms in the primitive cell, 28.05 Å³ per atom, 6.39 g/cm³", "Neighbours: Tl1 has 7 Se at 3.29 to 3.54 Å [1 more Se at 4.22 Å]. Tl2 has 7 Se at 3.31 to 3.85 Å, 2 Tl at 3.82 and 3.86 Å and 2 Ga at 3.84 and 3.94 Å [1 more Se at 4.00 Å]. Ga1 and Ga2 have 4 Se at 2.42 to 2.45 Å [GaSe₄ tetrahedron, angles 102 to 115°]. Se1, Se2 and Se5 have 2 Ga at 2.43 to 2.45 Å (102 to 105° apart) and 4 Tl at 3.29 to 3.49 Å. Se3 and Se4 have 2 Ga at 2.42 to 2.44 Å (103 to 105° apart) and 3 Tl at 3.29 to 3.85 Å. The shortest Ga–Ga distance is 3.78 Å.", "DFT ends in this structure both from the starting structure and from a learned potential's guess.", "Formation energy: −0.552 eV per atom, from hcp Tl (space group P6_3/mmc), α-Ga (space group Cmce) and trigonal Se (space group P3_121).", "Magnetism: no moments survive from a start with parallel spins.", "Band gap (optB86b-vdW): 1.20 eV, direct, at Γ. Spin–orbit coupling, which is left out, may narrow this gap. In our tests on 202 insulators with thallium, pooled over methods from PBE and r²SCAN to hybrids and G₀W₀, it took 0.15 eV off the gap in the median, and up to 1.0."]}, "run_times": {"this_calculation": ["The learned potential PET-MAD, first guess at the structure, which DFT may not use (32 atoms): 17 s on 4 vCPUs (Intel Xeon).", "VASP, optB86b-vdW single point, 2 runs (32 atoms, 9 k-points, spin-polarised, light settings): 2.5 to 2.7 min each on 32 vCPUs.", "The learned potential PET-OMat, finite-difference Hessian to precondition DFT's relaxation, 4 runs (32 atoms): 10 to 13 s each on 4 vCPUs, summing to 43 s.", "VASP, optB86b-vdW relaxation, 4 runs (32 atoms): from 19 min (4 k-points, 14 steps) to 27 min (24 k-points, 4 steps) on 32 vCPUs, summing to 90 min.", "VASP, optB86b-vdW single point with band energies (32 atoms, 16 k-points, bands at 56 k-points): 14 min on 32 vCPUs (Intel Xeon).", "Together these used 58 vCPU-hours."]}}